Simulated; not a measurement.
{"formula": "Sc2HfTaN4", "space_group": "P2/m", "property": "relaxed structure and formation energy", "method": {"name": "r²SCAN", "program": "dft", "known_error": "On compounds other than oxides and halides in our tests, it missed measured formation enthalpies by 0.06 eV per atom and volumes by 1.6% on average. Its competing phases and elements may have used any of our builds. Put on one zero, their energies agreed within 0.13 meV per atom in nine of ten, but about one magnetic run in fifty ended in another state."}, "notes": ["A learned potential took the relaxation's first steps, and DFT finished it. No distortion of lower symmetry was looked for, except any that an order of spins or orbitals brings, so the crystal may be unstable against one.", "The values with spin–orbit coupling rest on a further run, with no atom moved. All the others leave it out.", "The hull is built from a list of measured and predicted phases of these elements, in the same method. Most of those were relaxed by a learned potential and then loosely by DFT, which in a few left the potential's cell as it was.", "In our tests the cohesive energies of 22 transition metals missed by 0.4 eV per atom on average, and a compound carries its elements' errors in proportion.", "The states at the Fermi level are averaged over about 0.1 eV.", "A label such as Sc1 counts that element's sites, in the structure's order.", "Our list of phases has no other structure of this formula, so none was compared."], "values": {"formation_energy_eV_per_atom": -1.908, "energy_above_hull_meV_per_atom": 80, "cohesive_energy_eV_per_atom": 7.1, "band_gap_eV": 0.0, "states_at_fermi_level_per_eV_per_atom": 0.29, "unenhanced_sommerfeld_coefficient_mJ_per_K2_per_mol_of_atoms": 0.69, "density_g_per_cm3": 9.43, "volume_Å3_per_atom": 11.13, "magnetic_order": "none", "formation_energy_with_spin_orbit_eV_per_atom": -1.905, "band_gap_with_spin_orbit_eV": 0.0, "states_at_fermi_level_with_spin_orbit_per_eV_per_atom": 0.3, "dimensions_of_bonding": 3, "is_polar": false, "nearest_neighbours_Å": {"Ta–N": 2.21, "Hf–N": 2.22, "Sc–N": 2.24}, "neighbours": {"Sc1": "6 N at 2.26 Å, 6 Sc at 3.15 Å, 4 Hf at 3.17 Å and 2 Ta at 3.17 Å [ScN₆ octahedron]", "Sc2": "6 N at 2.24 Å, 6 Sc at 3.15 Å, 4 Ta at 3.17 Å and 2 Hf at 3.17 Å [ScN₆ octahedron]", "Hf": "6 N (4 at 2.22 and 2 at 2.23 Å), 2 Hf at 3.15 Å, 4 Ta at 3.15 Å and 6 Sc at 3.17 Å [HfN₆ octahedron]", "Ta": "6 N at 2.21 Å, 2 Ta at 3.15 Å, 4 Hf at 3.15 Å and 6 Sc at 3.17 Å [TaN₆ octahedron]", "N1": "1 Ta at 2.21 Å, 2 Hf at 2.22 Å and 3 Sc (2 at 2.24 and 1 at 2.26 Å)", "N2": "2 Ta at 2.21 Å, 1 Hf at 2.23 Å and 3 Sc (1 at 2.24 and 2 at 2.26 Å)"}, "lowest_mixture_of_other_formulas": [{"formula": "ScHfN2", "space_group": "R-3m", "share_of_atoms": 0.5, "formation_energy_eV_per_atom": -2.111, "structure_is_from": "Alexandria"}, {"formula": "ScTaN2", "space_group": "P6_3/mmc", "share_of_atoms": 0.5, "formation_energy_eV_per_atom": -1.867, "structure_is_from": "the Materials Project"}], "energy_above_that_mixture_meV_per_atom": 80}, "structure": {"cell": {"a": 5.455, "b": 3.149, "c": 5.492, "beta": 109.31}, "sites": [["Sc", "1a", 0, 0, 0], ["Sc", "1e", 0.5, 0.5, 0], ["Hf", "1f", 0, 0.5, 0.5], ["Ta", "1g", 0.5, 0, 0.5], ["N", "2m", 0.251, 0, 0.7451], ["N", "2n", 0.2546, 0.5, 0.2555]], "relaxed_in": "r²SCAN", "before_relaxation": {"source": "a calculated one from the Alexandria database", "space_group": "P2/m", "cell": {"a": 5.482, "b": 3.159, "c": 5.518, "beta": 109.3}, "sites": [["Sc", "1a", 0, 0, 0], ["Sc", "1e", 0.5, 0.5, 0], ["Hf", "1f", 0, 0.5, 0.5], ["Ta", "1g", 0.5, 0, 0.5], ["N", "2m", 0.2499, 0, 0.7453], ["N", "2n", 0.2551, 0.5, 0.2564]]}}, "notes_on_the_results": {"notes": ["Through its 6 N, Sc1 shares edges with 6 Sc, 4 Hf and 2 Ta, and corners with 6 Ta. Through its 6 N, Sc2 shares edges with 6 Sc, 2 Hf and 4 Ta, and corners with 6 Hf. Through its 6 N, Hf shares edges with 6 Sc, 2 Hf and 4 Ta, and corners with 6 Sc. Through its 6 N, Ta shares edges with 6 Sc, 4 Hf and 2 Ta, and corners with 6 Sc.", "The formation energy is relative to hcp Sc (ferromagnetic in r²SCAN, unlike the real metal; the moments lower that metal by about 40 meV per Sc atom), hcp Hf, bcc Ta and N₂ molecules.", "No lower state came from starting with parallel or opposed spins."]}, "run_times": {"relaxation_and_ground_state": ["The learned potential PET-MAD, first guess at the structure, which DFT may not use (8 atoms): 12 s on 4 vCPUs (Intel Xeon).", "r²SCAN single point, 8 runs (8 atoms): from 8 s (378 k-points, light settings) to 15 s (336 k-points, spin-polarised, light settings) on 4 vCPUs (AMD EPYC), summing to 85 s.", "r²SCAN single point, 6 runs: from 9 s (16 atoms, 189 k-points, spin-polarised, light settings) to 18 s (16 atoms, 192 k-points, spin-polarised, light settings) on 16 vCPUs (AMD EPYC), summing to 72 s.", "r²SCAN relaxation, 2 runs (8 atoms): 8 s (420 k-points, 5 steps) and 20 s (960 k-points, 4 steps) on 16 vCPUs (AMD EPYC).", "r²SCAN single point with band energies (8 atoms, 490 k-points, bands at 690 k-points): 12 s on 16 vCPUs (AMD EPYC).", "r²SCAN single point with density of states (8 atoms, 250 k-points, 2,000-point k-mesh for the density of states): 10 s on 16 vCPUs (AMD EPYC).", "r²SCAN+SOC single point with density of states (8 atoms, 250 k-points, 2,000-point k-mesh for the density of states): 32 s on 16 vCPUs (AMD EPYC).", "Together these used 48 vCPU-minutes."]}}